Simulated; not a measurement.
{"property": "migration barrier of a dopant or an impurity", "host": "SiO2", "host_structure": "α-quartz", "guest": "Hf", "defect": "interstitial Hf", "charge": 4, "unpaired_electrons": 0, "choice_of_charge": "A rough first look in r²SCAN tried the charges +4, +3 and +2. This one was taken as the lowest of those over part of the gap. It needn't be the stable one at a given Fermi level.", "definition": "The highest point of the lowest path that was found on which the guest can travel without end in at least one direction, counted from the defect's lowest form (a form is a relaxed local minimum), at a fixed charge and spin. As for diffusion in equilibrium, the path needn't pass through that form, though a guest that starts there has to get out of it first. The guest may take a host atom's site while that atom stays beside it (within 3.3 Å for the lowest form, unless the path has a lower one, and about 4.7 Å on the way, or 0.3 Å more in the larger cell). It leaves out the energy to form the defect, and any trapping at others.", "method": "Plane-wave PAW DFT in our DFT code, on the host's r²SCAN lattice, with the supercell fixed and all atoms free. Forms were relaxed from many starts and joined by climbing-image elastic bands, in r²SCAN at 420 eV, in 72 sites with one mean-value k-point. The search then went on from its low forms and hops in 243 sites with the Γ point. In all it took 294 relaxations and 254 bands in r²SCAN. r²SCAN's barrier is from single points on the deciding structures, at 520 eV with one mean-value k-point. HSE06's adds to each of those the change from r²SCAN to HSE06 in the 72-site cell, where both relaxed the forms and the bands. HSE06 had no search of its own. The barrier has no spin polarisation. Single points at 420 eV, with the searches' k-points, then tested the lowest form and the highest saddle against r²SCAN's triplet and, if that lay under 2.5 eV above, against a start with opposite spins. Warnings about magnetism can come from those. A charged cell has a uniform background, and no correction, which would nearly cancel in a barrier. There is no zero-point, thermal, spin–orbit or added dispersion term.", "known_errors": "Against measured barriers of interstitials, r²SCAN missed 13 in covalent semiconductors, mostly silicon, by 0.11 eV on average (at worst 0.75 too low); 5 of H, Li and He in TiO₂, SnO₂ and In₂O₃ by 0.42 eV on average (at worst 1.15 too low); and 10 loosely measured ones, most in nitrides, by 0.43 eV on average (at worst 1.15 too low). HSE06 did about as well. None was of a halogen or in HfO₂, ZrO₂ or Al₂O₃, and a measured barrier can include trapping or be along a harder direction. The search can miss a lower form or path. A second one, with other random starts and twice the effort, moved 3 of 97 barriers by over 0.1 eV. VASP, on the same structures, came within 0.02 eV of 18 r²SCAN barriers of closed-shell defects in hosts with a gap, on average, and 0.11 at worst.", "doubts": ["Some of these results are doubtful; see the notes after them."], "migration_barrier_eV": {"r2SCAN": 1.13, "HSE06": null}, "r2SCAN_barrier_is_for_travel": "along [0 0 1]", "why_null": {"HSE06": "In the smaller cell the highest point of its hop was an end that had to be held in place, so HSE06's change wasn't taken at a saddle."}, "directions": {"about": "These are r²SCAN's as relaxed, and those by extent count from form A. Directions and planes are in the conventional cell, and stand for their equivalents, which together may span more dimensions than one path does. All but the lowest had a lighter search, and so are upper bounds.", "r2SCAN_barriers_by_extent_of_travel_eV": {"along [0 0 1]": 1.13, "in all three dimensions": 1.74}}, "path": {"about": "Structures and energies here are r²SCAN's as relaxed, before the final single points, and energies count from form A. A letter stands for all of a form's copies by symmetry, and a hop may be taken either way. Up to five of the lowest forms are listed, with those on the path. Other atoms than those named may lie well off their sites.", "forms": {"A": {"r2SCAN_energy_eV": 0.0, "is": "Hf between the sites. Nearest to the guest are 1 O at 1.84 Å and 4 O at 2.16 to 2.27 Å."}, "B": {"r2SCAN_energy_eV": 0.02, "is": "Hf between the sites. Nearest to the guest are 2 O at 1.89 to 1.95 Å and 3 O at 2.17 to 2.33 Å."}, "C": {"r2SCAN_energy_eV": 0.09, "is": "Hf between the sites. Nearest to the guest are 1 O at 1.90 Å and 4 O at 2.14 to 2.21 Å."}, "D": {"r2SCAN_energy_eV": 0.17, "is": "Hf between the sites. Nearest to the guest are 1 O at 1.91 Å and 5 O at 2.13 to 2.20 Å."}, "E": {"r2SCAN_energy_eV": 0.23, "is": "Hf between the sites. Nearest to the guest are 1 O at 1.87 Å and 4 O at 2.13 to 2.22 Å."}, "F": {"r2SCAN_energy_eV": 0.26, "is": "Hf between the sites. Nearest to the guest are 6 O at 2.10 to 2.13 Å."}, "G": {"r2SCAN_energy_eV": 0.29, "is": "Hf between the sites. Nearest to the guest are 1 O at 1.92 Å and 4 O at 2.13 to 2.23 Å."}}, "hops": [{"hop": 1, "between": ["E", "A"], "largest_moves": "Hf by 2.2 Å", "r2SCAN_energies_along_it_eV": [0.23, 0.32, 0.67, 0.79, 0.49, 0.4, 0.14, 0.0]}, {"hop": 2, "between": ["E", "F"], "largest_moves": "Si by 1.4 Å", "r2SCAN_energies_along_it_eV": [0.23, 0.39, 1.13, 0.35, 0.26], "is_the_highest": true}, {"hop": 3, "between": ["F", "D"], "largest_moves": "Si by 1.5 Å", "r2SCAN_energies_along_it_eV": [0.26, 0.4, 0.8, 0.61, 0.21, 0.17]}, {"hop": 4, "between": ["D", "G"], "largest_moves": "O by 0.6 Å and Hf by 0.5 Å", "r2SCAN_energies_along_it_eV": [0.17, 0.18, 0.26, 0.28, 0.29]}, {"hop": 5, "between": ["G", "B"], "largest_moves": "Hf by 3.6 Å and Si by 1.5 Å", "r2SCAN_energies_along_it_eV": [0.29, 0.52, 1.03, 0.96, 0.66, 0.54, 0.54, 0.28, 0.24, 0.25, 0.02]}, {"hop": 6, "between": ["C", "B"], "largest_moves": "Si by 1.3 Å", "r2SCAN_energies_along_it_eV": [0.1, 0.18, 0.74, 0.47, 0.07, 0.02]}, {"hop": 7, "between": ["E", "C"], "largest_moves": "Hf by 1.1 Å", "r2SCAN_energies_along_it_eV": [0.23, 0.31, 0.39, 0.36, 0.18, 0.09]}], "a_sequence_of_hops_that_repeats": [1, 2, 3, 4, 5, 6, 7, 1], "at_the_highest_saddle": "Nearest to the guest are 6 O at 1.95 to 2.24 Å."}, "r2SCAN_as_relaxed_by_sites_in_the_supercell_eV": {"72": 0.76, "243": 1.13}, "structures": {"about": "The cells are the host's r²SCAN ones. The atoms are those within 4.5 Å of the guest, in Å from it, as r²SCAN relaxed them. The saddle needn't lie beside the lowest form.", "space_group": "P3_221 (154)", "conventional_cell_ang": [[4.921, 0.0, 0.0], [-2.46, 4.262, 0.0], [0.0, 0.0, 5.416]], "supercell_ang": [[-7.381, 12.785, 0.0], [-7.381, -12.785, 0.0], [0.0, 8.523, 16.249]], "lowest_form": ["Hf 0.00 0.00 0.00", "O 1.70 0.56 0.44", "O -0.41 -1.52 1.48", "O -1.10 1.95 -0.21", "O -1.10 0.71 1.83", "O 0.59 -0.51 -2.13", "O -1.70 -0.79 -1.36", "O 1.05 -2.14 -0.36", "Si -2.25 1.57 0.97", "Si -0.67 -0.54 2.86", "Si -0.94 -0.52 -2.83", "Si 1.62 -1.82 -1.86", "Si 0.36 -2.93 0.96", "O -3.21 0.47 0.31", "Si 2.83 1.62 1.05", "Si -3.31 -0.71 -0.80", "O 0.75 -0.21 3.45", "O 0.76 3.17 -1.52", "Si -0.65 3.51 -0.84", "O -1.31 0.90 -3.36", "O 1.91 2.76 1.68", "O 3.10 -1.31 -1.85", "O -0.67 -3.97 0.38", "O 1.35 -3.38 2.09", "O -3.64 -2.10 -0.11", "O 3.69 2.11 -0.20", "O -0.91 -1.75 -3.84", "O -1.78 -1.04 3.85", "O -2.95 2.75 1.69", "O 3.71 0.87 2.15", "O 1.20 -3.07 -2.98"], "highest_saddle": ["Hf 0.00 0.00 0.00", "O 1.13 -0.76 1.39", "O 0.19 2.08 0.20", "O -1.52 0.76 1.29", "O 0.16 -2.08 -0.54", "O 1.20 0.88 -1.60", "O -1.53 -0.64 -1.51", "Si -1.32 2.41 0.92", "Si -1.41 -2.28 -1.19", "Si 1.36 2.47 -0.97", "Si 1.27 -2.92 0.33", "Si 2.18 0.08 2.48", "O -2.29 -2.64 0.06", "Si 2.24 -0.03 -2.70", "O 3.21 0.70 1.41", "O 1.26 1.23 3.14", "O -2.29 2.78 -0.27", "Si -2.57 0.07 2.55", "O 3.22 -0.65 -1.60", "O 1.26 -1.13 -3.34", "Si -2.58 0.06 -2.75", "O 2.77 2.63 -0.31", "O 2.76 -2.69 -0.02", "O -3.42 -1.01 1.76", "O -1.58 -0.56 3.62", "O -3.42 1.16 -1.98", "O -1.18 3.30 2.18", "O 0.78 -3.79 1.50", "O 0.87 3.63 -1.88", "O -1.59 0.66 -3.85", "O -1.27 -3.25 -2.41", "Si -3.73 -2.25 0.77", "Si 3.80 2.10 0.87"]}, "notes_on_the_results": {"doubts": ["r²SCAN's barrier changed by +0.37 eV from the smaller supercell to the larger, so it may not be converged in the cell's size."]}, "warnings_in_any_run_including_those_set_aside": {"cutoff_below_recommended": "The cutoff of 420 eV is below the recommended 500 eV.", "changed_orbitals": "An atom's p, d or f electrons moved to other orbitals or atoms between two SCF runs.", "neb_end_point": "The first end point has a residual force of 3.83 eV/Å, so the barrier from this end point is underestimated.", "neb_electronic_states": "The barrier may be based on energies from two different electronic states.", "barrier_in_doubt": "The path is highest at an end point, so it has no barrier, to the accuracy of force_tolerance."}, "run_times": ["a first look at one charge, with several r²SCAN relaxations side by side, in our DFT code (73 atoms): 225 s on 16 vCPUs (AMD EPYC).", "a stretch of the search, which is many r²SCAN relaxations and elastic bands, in our DFT code, 5 runs (73 to 244 atoms): 4,178 to 6,408 s each on 16 vCPUs (AMD EPYC).", "r²SCAN single point, in our DFT code, 2 runs (73 atoms): 13 to 14 s each on 16 vCPUs (AMD EPYC).", "r²SCAN single point, at the higher cutoff and on the finer mesh, in our DFT code, 8 runs (244 atoms): 48 to 61 s each on 16 vCPUs (AMD EPYC).", "relaxations in r²SCAN and then in HSE06, in our DFT code, 3 runs (73 atoms): 52 to 61 s each on 16 vCPUs (AMD EPYC).", "elastic bands in r²SCAN and then in HSE06, with their ends' relaxations, in our DFT code, 5 runs (73 atoms): 173 to 577 s each on 16 vCPUs (AMD EPYC).", "HSE06 single point, in our DFT code (73 atoms): 38 s on 16 vCPUs (AMD EPYC).", "r²SCAN single points that test a closed shell against spin-polarised states, in our DFT code, 3 runs (73 to 244 atoms): 39 to 134 s each on 16 vCPUs (AMD EPYC)."]}